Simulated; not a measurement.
{"formula": "Ti2Ni", "space_group": "Fd-3m", "property": "vacancy", "of": {"defect": "Ti vacancy", "charge": 0}, "method": {"name": "r²SCAN supercell, relaxed in a fixed cell", "program": "dft", "known_error": "In 25 pure metals the vacancy's energy was 0.3 eV from the measured one on average and up to 1.1 eV off; no alloy or metallic compound was checked, and of magnetic compounds only two oxides, whose O vacancies were 0.3 and 0.9 eV too high."}, "notes": ["Those differ slightly, which adds to the error of any difference between the runs, and can by itself fail a check.", "An element's sites are numbered in the order in which the structure lists them."], "caution": "The crystal's structure or ground state is in some doubt; see the notes after the results.", "structure": {"origin_choice": 2, "cell": {"a": 11.24}, "sites": [["Ti", "16c", 0, 0, 0], ["Ti", "48f", 0.4385, 0.125, 0.125], ["Ni", "32e", 0.2165, 0.2165, 0.2165]], "relaxed_in": "r²SCAN", "starting_structure": "a measured one from the Crystallography Open Database"}, "values": {"formation_energy_with_its_atom_put_in_its_element_eV": null, "element_as": null, "change_of_net_moment_muB": null}, "ground_state": {"method": "r²SCAN", "program": "dft", "energy_above_hull_meV_per_atom": 0, "magnetic_order": "ferromagnetic", "kind_of_order_is_decided_in_this_method": false}, "notes_on_the_results": {"notes": ["Its energy isn't settled. The relaxation of its likeliest form didn't finish, and that may lie lower than the rest. It changes the moments of atoms over 5.1 Å away by up to 0.6 μB, so the supercell has left the crystal's magnetic state. In a supercell of 96 atoms that repeats every 11.2 Å, the calculation gave 2.30 eV for the vacancy on Ti1, against ω-Ti (space group P6/mmm, lower in r²SCAN than its usual form). The cell's net moment changed by 41.53 μB. A lone vacancy's energy in this crystal may be very different, so nothing here counts as a value. A learned potential (PET-OMat) gave DFT its first guess.", "The remaining notes are on the crystal's structure and ground state.", "The magnetic order is undecided, since the lowest states are too close to rank with confidence. DFT often gives a metal weak moments that the real one lacks, so this one's may not be real."]}, "run_times": {"this_property": ["The learned potential PET-OMat, relaxations of a supercell with a vacancy (95 atoms, 2 defect positions): 52 s on 16 vCPUs (AMD EPYC).", "r²SCAN relaxation in a fixed cell, unfinished (95 atoms, 3×3×3 k-mesh, spin-polarised): 5.0 h on 16 vCPUs (AMD EPYC).", "r²SCAN relaxation in a fixed cell, 6 runs (3×3×3 k-mesh, spin-polarised): from 5.6 min (96 atoms, 7 steps) to 30 min (95 atoms, 10 steps) on 16 vCPUs (AMD EPYC), summing to 85 min.", "r²SCAN single point, 7 runs (spin-polarised): from 34 s (24 atoms, 500 k-points) to 11 min (95 atoms, 3×3×3 k-mesh) on 16 vCPUs (AMD EPYC), summing to 38 min.", "r²SCAN single point, 2 runs (24 atoms, 108 k-points, spin-polarised): 46 to 58 s each on 4 vCPUs (AMD EPYC).", "r²SCAN single point (95 atoms, 5×5×5 k-mesh, spin-polarised): 1.7 h on 32 vCPUs (AMD EPYC).", "Together these used 168 vCPU-hours.", "Its runs, timed or not, include those on the perfect crystal, but not any shared ones behind its element's energy."]}}